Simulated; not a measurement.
{"material": "amorphous SiO₂/largely crystalline HfO₂ with an oxide layer of Ce", "family": "dipole layers between amorphous silica and largely crystalline hafnia", "design": {"dopant": "Ce", "codopant": null, "share": 50}, "added_cations_1e14_per_cm2": {"Ce": 7.26}, "method": "Learned potentials made this structure. NEP89 quenched the two films, and PET-MAD relaxed them, and then, with every mass set to 25 u, melted the middle of the stack at 5000 K, held it at 3200 K for 4.5 ps, cooled it to 1400 K in 9 ps and then to 100 K, and relaxed it. r²SCAN at 500 eV (PAW, Γ point, dipole correction) then relaxed it for up to 12 steps, towards 0.12 eV/Å. Atoms tagged 0 stayed where the potentials put them, and those tagged 2 moved as one body. The undoped stacks' and crystalline oxides' values were calculated beforehand in the DFT code, with the same PAW files. A threshold shift is the vacuum step of a blank, which is the same stack with a layer of HfO₂, less this stack's.", "check_against_measurements": "This method missed its check: for six elements, differences between mean shifts were 0.32 V off, where 0.25 was allowed and predicting no change gives 0.44. That supports a large change's direction, and not its size. The other quantities are unchecked. No measured shift was compared for Ce.", "limits": "There is no silicon channel, gate metal or fixed charge, and the layer was put at the interface by hand. The potentials have no explicit long-range electrostatics. PET-MAD's energies favour large dipoles more than r²SCAN's do, so it probably exaggerates differences between layers. The slab's free faces can set its gap. The melt's height is fixed by an assumed volume for each oxide, which the added thickness mostly repeats.", "note": "This is one small glass. Its step scatters from glass to glass by 0.6 to 1.2 V, depending on the layer, so only the mean of many is a prediction. A state's shares are as the DFT code divides it among the atoms, and another division would give other shares.", "zero_of_the_shifts": "The blank only adds HfO₂ to HfO₂, which should shift nothing, yet its vacuum step lies 0.26 ± 0.05 V from that of the stack with no layer, for an unknown cause. So the zero of these shifts is unsure by about that much, and those from the blank were mostly more negative than the measured ones.", "threshold_shift_of_all_cells_V": {"mean": -0.481, "standard_error": 0.057, "cells": 124, "mean_from_the_stack_with_no_layer": -0.22}, "r2SCAN": {"vacuum_step_hafnia_less_silica_eV": -1.985, "slab_gap_eV": 1.718, "highest_filled_state_shares": {"O": 0.92, "Si": 0.0, "Hf": 0.03, "Ce": 0.05}, "lowest_empty_state_shares": {"O": 0.03, "Si": 0.0, "Hf": 0.0, "Ce": 0.96}, "threshold_shift_V": 1.101, "largest_force_left_eV_per_angstrom": 0.059, "dopants": {"Ce": {"effective_coordination_number": 4.55, "oxygen_bond_angstrom": 2.191, "share_of_its_oxygens_on_Si": 0.29, "share_of_its_oxygens_on_Hf": 0.74}}, "Si_O_Si_bridges": 41, "oxygens_on_one_Si": 14, "O_O_bonds": 0}, "structure_from_the_learned_potentials": {"cell_angstrom": [10.5, 10.5, 30.0], "elements": "O Si O O O O Si O O O Si O O Si O O Si Si Si O O Si O O O Si Si O Si O O O Si O O Si Si O O Si O Si O Si O O O O Si Si O O Si O O Si O O Si O O O O O O O Si O O O Si O O O Hf O O O O O Hf O O Hf O O Hf O O O Hf O O O Hf O O O Hf O Hf O O O O O O O O O O O Hf O O Hf Hf Hf O O Hf O O Hf Hf Hf Hf Hf Hf Hf O O O Hf Hf Hf O O O O O O Hf O Ce O Ce O Ce Ce O O O Ce O O O O Ce O O O O O Ce O Ce O", "tags": "010010001011001101110100101100110100100110001000000100100001011101101111112212221112112212212112212111222112122222112122222121222111111121111212111111111111111111111111", "positions_angstrom": [[7.891, 5.193, 6.583], [9.326, 1.75, 10.571], [6.822, 0.282, 8.313], [1.609, 0.13, 8.263], [1.825, 1.267, 10.547], [0.536, 1.276, 6.142], [8.693, 3.921, 7.247], [8.406, 7.182, 8.284], [0.196, 8.672, 12.586], [0.491, 7.145, 8.176], [8.967, 4.647, 10.356], [7.79, 1.76, 10.127], [2.058, 3.404, 5.633], [9.74, 7.282, 9.223], [9.793, 6.055, 10.332], [6.834, 8.781, 10.248], [4.563, 2.6, 8.521], [10.254, 8.013, 14.051], [2.753, 3.475, 16.261], [7.488, 4.935, 10.911], [5.439, 8.671, 8.016], [9.575, 9.323, 11.592], [3.94, 5.146, 5.494], [1.858, 6.798, 5.903], [3.405, 7.983, 10.173], [4.308, 0.776, 6.193], [6.096, 5.72, 11.097], [2.714, 2.934, 14.785], [6.03, 9.64, 9.166], [7.02, 7.79, 6.11], [5.567, 9.461, 12.594], [6.304, 8.469, 17.112], [7.302, 1.797, 8.579], [9.778, 8.666, 10.103], [4.41, 7.724, 5.748], [0.564, 7.515, 6.58], [6.683, 8.557, 11.859], [9.622, 7.086, 5.952], [4.414, 2.258, 5.444], [3.637, 4.129, 10.982], [9.656, 0.477, 11.535], [1.221, 1.483, 9.065], [6.127, 2.892, 8.619], [3.434, 6.524, 6.23], [5.423, 6.234, 9.713], [3.928, 3.719, 7.567], [5.436, 10.142, 5.835], [4.317, 1.161, 7.784], [8.194, 6.815, 6.704], [3.628, 3.622, 5.978], [8.135, 2.38, 7.295], [2.582, 3.696, 12.078], [0.884, 2.815, 6.562], [3.536, 6.479, 7.84], [10.103, 1.508, 9.19], [1.424, 10.497, 6.641], [8.848, 4.271, 8.808], [2.868, 0.084, 5.905], [5.616, 8.594, 6.399], [9.63, 3.297, 11.105], [0.703, 9.109, 6.323], [6.336, 6.983, 12.097], [4.994, 4.709, 11.788], [4.894, 10.436, 10.011], [10.112, 3.799, 6.474], [3.997, 2.861, 10.013], [3.826, 6.604, 9.43], [1.507, 2.741, 8.078], [9.478, 9.17, 14.893], [8.184, 8.933, 12.32], [4.9, 1.754, 17.002], [8.003, 9.084, 19.613], [1.442, 3.89, 17.111], [5.234, 9.053, 19.52], [10.081, 0.63, 23.026], [8.333, 10.014, 22.74], [9.989, 0.774, 20.936], [6.581, 9.692, 24.551], [8.332, 7.29, 22.547], [8.329, 2.04, 22.54], [9.076, 0.639, 15.365], [4.801, 0.493, 15.992], [3.037, 5.353, 10.115], [4.83, 8.544, 24.128], [10.041, 6.059, 20.936], [7.275, 0.549, 14.506], [1.33, 8.546, 24.132], [1.33, 4.767, 22.742], [2.856, 8.396, 20.144], [4.83, 10.015, 22.737], [8.33, 3.291, 24.126], [5.319, 2.403, 13.676], [8.331, 4.765, 22.74], [8.288, 9.915, 17.025], [8.474, 7.245, 20.315], [3.082, 1.999, 24.496], [3.085, 7.25, 24.504], [10.217, 1.068, 17.096], [6.58, 5.879, 23.031], [1.037, 7.454, 14.862], [6.716, 9.962, 18.402], [6.576, 1.252, 20.884], [4.828, 4.767, 22.741], [6.577, 7.251, 24.499], [6.58, 1.999, 24.494], [7.398, 4.39, 13.711], [9.875, 5.591, 16.432], [4.827, 7.291, 22.544], [3.1, 5.988, 20.907], [4.828, 2.041, 22.54], [10.077, 1.998, 24.499], [1.33, 10.016, 22.739], [3.08, 0.63, 23.025], [1.327, 7.293, 22.55], [2.787, 3.058, 20.179], [8.451, 2.144, 20.39], [8.332, 8.543, 24.13], [1.239, 7.183, 20.433], [3.079, 9.692, 24.552], [1.327, 2.043, 22.542], [4.829, 3.291, 24.126], [10.082, 9.69, 24.555], [10.078, 7.248, 24.508], [9.805, 10.004, 18.593], [10.08, 5.881, 23.034], [1.325, 1.638, 20.412], [1.329, 3.294, 24.128], [6.582, 0.628, 23.024], [3.079, 5.882, 23.033], [0.938, 6.964, 16.801], [10.148, 8.268, 17.436], [3.205, 0.692, 20.857], [1.272, 0.206, 18.979], [9.136, 4.804, 14.634], [4.734, 7.34, 20.407], [4.74, 2.002, 20.405], [6.58, 4.44, 24.554], [6.595, 6.442, 20.857], [0.113, 4.058, 13.683], [8.013, 3.67, 19.123], [5.203, 1.024, 18.482], [10.08, 4.439, 24.556], [5.378, 0.505, 14.031], [3.078, 4.44, 24.556], [8.062, 7.659, 16.402], [1.43, 6.168, 18.694], [6.537, 4.917, 18.144], [10.434, 2.902, 19.669], [3.193, 9.698, 18.468], [1.341, 2.378, 13.128], [5.16, 3.694, 19.474], [8.882, 2.934, 15.722], [6.936, 5.605, 16.098], [5.62, 4.201, 14.572], [4.719, 6.237, 18.75], [8.274, 0.981, 18.847], [3.761, 4.742, 16.479], [3.368, 0.431, 12.958], [3.257, 9.96, 11.194], [8.041, 6.534, 18.494], [3.383, 2.301, 17.288], [2.471, 8.335, 17.249], [0.079, 1.148, 14.144], [5.91, 2.938, 16.62], [3.13, 4.726, 18.901], [9.128, 6.811, 14.08], [9.866, 3.185, 17.537], [10.335, 8.494, 20.037]]}, "structure_after_r2SCAN": {"cell_angstrom": [10.5, 10.5, 30.0], "elements": "O Si O O O O Si O O O Si O O Si O O Si Si Si O O Si O O O Si Si O Si O O O Si O O Si Si O O Si O Si O Si O O O O Si Si O O Si O O Si O O Si O O O O O O O Si O O O Si O O O Hf O O O O O Hf O O Hf O O Hf O O O Hf O O O Hf O O O Hf O Hf O O O O O O O O O O O Hf O O Hf Hf Hf O O Hf O O Hf Hf Hf Hf Hf Hf Hf O O O Hf Hf Hf O O O O O O Hf O Ce O Ce O Ce Ce O O O Ce O O O O Ce O O O O O Ce O Ce O", "tags": "010010001011001101110100101100110100100110001000000100100001011101101111112212221112112212212112212111222112122222112122222121222111111121111212111111111111111111111111", "positions_angstrom": [[7.891, 5.193, 6.583], [9.326, 1.747, 10.559], [6.822, 0.282, 8.313], [1.609, 0.13, 8.263], [1.806, 1.276, 10.559], [0.536, 1.276, 6.142], [8.693, 3.921, 7.247], [8.406, 7.182, 8.284], [0.206, 8.649, 12.54], [0.491, 7.145, 8.176], [9.0, 4.642, 10.346], [7.79, 1.769, 10.128], [2.058, 3.404, 5.633], [9.74, 7.282, 9.223], [9.81, 6.06, 10.332], [6.845, 8.761, 10.225], [4.563, 2.6, 8.521], [10.265, 7.972, 13.993], [2.823, 3.36, 16.214], [7.522, 4.916, 10.896], [5.439, 8.671, 8.016], [9.574, 9.318, 11.566], [3.94, 5.146, 5.494], [1.858, 6.798, 5.903], [3.45, 7.952, 10.164], [4.308, 0.776, 6.193], [6.132, 5.691, 11.068], [2.757, 2.807, 14.751], [6.03, 9.64, 9.166], [7.02, 7.79, 6.11], [5.589, 9.393, 12.59], [6.303, 8.34, 17.028], [7.302, 1.797, 8.579], [9.781, 8.68, 10.075], [4.41, 7.724, 5.748], [0.564, 7.515, 6.58], [6.701, 8.517, 11.826], [9.622, 7.086, 5.952], [4.414, 2.258, 5.444], [3.665, 4.109, 10.989], [9.649, 0.466, 11.521], [1.221, 1.483, 9.065], [6.127, 2.892, 8.619], [3.434, 6.524, 6.23], [5.451, 6.201, 9.688], [3.928, 3.719, 7.567], [5.436, 10.142, 5.835], [4.317, 1.161, 7.784], [8.194, 6.815, 6.704], [3.628, 3.622, 5.978], [8.135, 2.38, 7.295], [2.663, 3.708, 12.138], [0.884, 2.815, 6.562], [3.536, 6.479, 7.84], [10.101, 1.495, 9.179], [1.424, 10.497, 6.641], [8.848, 4.271, 8.808], [2.868, 0.084, 5.905], [5.616, 8.594, 6.399], [9.664, 3.289, 11.085], [0.703, 9.109, 6.323], [6.362, 6.946, 12.079], [5.046, 4.672, 11.766], [4.91, 10.429, 10.033], [10.112, 3.799, 6.474], [3.995, 2.84, 10.016], [3.854, 6.571, 9.418], [1.507, 2.741, 8.078], [9.485, 9.113, 14.845], [8.198, 8.898, 12.298], [4.934, 1.637, 16.945], [8.005, 8.929, 19.507], [1.527, 3.803, 17.076], [5.221, 8.941, 19.438], [10.069, 0.516, 22.938], [8.322, 9.9, 22.651], [9.979, 0.65, 20.839], [6.57, 9.578, 24.463], [8.32, 7.177, 22.459], [8.317, 1.927, 22.452], [9.091, 0.59, 15.307], [4.831, 0.374, 15.936], [3.066, 5.333, 10.124], [4.818, 8.431, 24.04], [10.039, 5.932, 20.846], [7.286, 0.509, 14.456], [1.318, 8.432, 24.044], [1.318, 4.654, 22.654], [2.852, 8.278, 20.036], [4.818, 9.901, 22.648], [8.318, 3.178, 24.038], [5.345, 2.317, 13.555], [8.319, 4.652, 22.651], [8.279, 9.814, 16.95], [8.468, 7.106, 20.221], [3.07, 1.885, 24.407], [3.073, 7.137, 24.416], [10.185, 1.01, 17.061], [6.569, 5.766, 22.942], [1.058, 7.427, 14.792], [6.72, 9.84, 18.333], [6.563, 1.139, 20.811], [4.816, 4.653, 22.652], [6.565, 7.138, 24.411], [6.568, 1.886, 24.405], [7.418, 4.309, 13.61], [9.946, 5.484, 16.346], [4.815, 7.178, 22.456], [3.089, 5.874, 20.818], [4.816, 1.927, 22.451], [10.065, 1.884, 24.41], [1.318, 9.902, 22.651], [3.068, 0.516, 22.936], [1.315, 7.18, 22.461], [2.779, 2.937, 20.125], [8.442, 2.03, 20.298], [8.32, 8.43, 24.042], [1.227, 7.069, 20.348], [3.067, 9.578, 24.464], [1.315, 1.929, 22.454], [4.817, 3.178, 24.037], [10.07, 9.577, 24.467], [10.066, 7.135, 24.42], [9.799, 9.904, 18.52], [10.068, 5.768, 22.945], [1.319, 1.51, 20.326], [1.317, 3.18, 24.04], [6.57, 0.515, 22.936], [3.067, 5.768, 22.944], [0.958, 6.888, 16.719], [10.176, 8.185, 17.351], [3.203, 0.566, 20.758], [1.284, 0.082, 18.886], [9.155, 4.725, 14.553], [4.731, 7.224, 20.322], [4.733, 1.888, 20.323], [6.568, 4.326, 24.465], [6.589, 6.327, 20.774], [0.149, 3.99, 13.66], [8.003, 3.55, 19.025], [5.217, 0.899, 18.42], [10.068, 4.325, 24.467], [5.39, 0.43, 13.968], [3.066, 4.326, 24.467], [8.073, 7.578, 16.31], [1.425, 6.069, 18.604], [6.526, 4.8, 18.015], [10.436, 2.776, 19.588], [3.201, 9.577, 18.367], [1.384, 2.302, 13.058], [5.141, 3.559, 19.351], [8.874, 2.904, 15.688], [7.004, 5.496, 15.986], [5.628, 4.114, 14.441], [4.738, 6.116, 18.681], [8.234, 0.844, 18.793], [3.862, 4.605, 16.433], [3.374, 0.353, 12.942], [3.235, 9.923, 11.146], [8.059, 6.376, 18.402], [3.417, 2.174, 17.243], [2.557, 8.169, 17.146], [0.073, 1.088, 14.105], [5.94, 2.814, 16.534], [3.12, 4.611, 18.836], [9.156, 6.751, 14.026], [9.901, 3.167, 17.474], [10.33, 8.373, 19.958]]}, "run_times": ["melt and quench of 2 cells with the learned potential PET-MAD, 64 runs (168 atoms): 2,114 to 5,692 s each on 4 vCPUs (AMD EPYC, Intel Xeon).", "r²SCAN relaxation, 128 runs (168 atoms): 595 to 18,327 s each on 16 vCPUs (AMD EPYC, Intel Xeon).", "HSE06 single point, 4 runs (168 atoms): 548 to 1,435 s each on 16 vCPUs (AMD EPYC, Intel Xeon)."]}